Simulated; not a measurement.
{"formula": "CaSeO4", "space_group": "Cmce", "property": "phonon spectrum", "method": {"name": "harmonic phonons by finite displacements in r²SCAN", "program": "The DFT code for the forces and phonopy 4.13 for the interpolation, with our own scripts for the force constants and sums", "known_error": "In our tests of r²SCAN on insulators without moments, the highest optical frequency at Γ, without any longitudinal shift, was typically 1.3% from the measured one (91 crystals) and the entropy at 298 K 1.2% (62), with nine in ten within about 6 and 4%, but one soft polar mode was 30% too low."}, "notes": ["The force constants are from frozen waves at 6 distinct wavevectors, on a superlattice that is at least 12 Å across.", "The LO–TO splitting is from Born charges and ε∞ found by perturbation theory with r²SCAN.", "The optical frequencies at Γ are without the shift of the longitudinal modes.", "The sums over the modes are given whether or not the crystal survives to each temperature, and leave out anharmonicity and thermal expansion.", "An instability between the calculated wavevectors could be missed, as could a weak one to a uniform strain.", "The Debye temperature is that of a Debye spectrum with the same mean frequency, and can lie far from the usual one, which rests on the sound waves.", "The dispersion's lines are in the reciprocal axes of the conventional cell, and run from Γ up to the wave that doubles the primitive cell. A point with * is interpolated, which is least sure for the lowest branches, and can make a real mode imaginary. At ζ = 0 the longitudinal modes have their shift for that direction.", "Wavevectors q are in the reciprocal axes of the conventional cell. After ≡ comes the shortest equivalent one.", "The remaining notes are on the crystal's structure and ground state.", "The gap in r²SCAN is typically 20 to 30% too narrow, by our tests."], "structure": {"cell": {"a": 7.204, "b": 14.414, "c": 6.376}, "sites": [["Ca", "8f", 0, 0.1247, 0.1204], ["Se", "8f", 0, 0.1233, 0.6165], ["O", "8f", 0, 0.0389, 0.7899], ["O", "8f", 0, 0.2184, 0.759], ["O", "16g", 0.1786, 0.1192, 0.4563]], "relaxed_in": "r²SCAN", "starting_structure": "a calculated one from the Materials Project"}, "values": {"has_imaginary_modes": false, "highest_frequency_cm-1": 956, "optical_frequencies_at_gamma_cm-1": [58, 97, 101, 102, 112, 118, 121, 125, 125, 125, 126, 127, 150, 156, 156, 159, 164, 169, 178, 178, 185, 194, 203, 204, 229, 237, 240, 240, 245, 247, 252, 254, 270, 270, 291, 312, 314, 356, 360, 372, 375, 380, 409, 412, 415, 421, 422, 423, 427, 457, 479, 480, 483, 855, 856, 862, 863, 867, 868, 868, 871, 875, 884, 886, 887, 892, 898, 908, 920], "highest_longitudinal_frequency_at_gamma_cm-1": 956, "frequencies_at_zone_boundary_cm-1": {"q = (1, 0, 0) ≡ (0, 1, 0)": [35, 35, 51, 62, 70, 78, 99, 107, 110, 112, 124, 127, 137, 142, 143, 145, 151, 152, 153, 162, 181, 181, 190, 190, 202, 209, 217, 219, 239, 241, 245, 246, 248, 251, 260, 261, 274, 290, 294, 329, 357, 360, 376, 391, 395, 398, 414, 415, 417, 428, 432, 434, 467, 470, 477, 489, 853, 856, 858, 865, 866, 867, 869, 875, 878, 889, 892, 893, 897, 911, 920, 929], "q = (1/2, 1/2, 0)": [72, 72, 77, 77, 103, 103, 108, 108, 119, 119, 125, 125, 130, 130, 145, 145, 155, 155, 177, 177, 189, 189, 191, 191, 204, 204, 207, 207, 215, 215, 225, 225, 249, 249, 261, 261, 289, 289, 308, 308, 375, 375, 388, 388, 399, 399, 411, 411, 419, 419, 424, 424, 473, 473, 483, 483, 861, 861, 866, 866, 868, 868, 870, 870, 891, 891, 892, 892, 906, 906, 922, 922], "q = (0, 0, 1/2)": [72, 72, 77, 77, 94, 94, 106, 106, 113, 113, 114, 114, 129, 129, 151, 151, 158, 158, 160, 160, 180, 180, 195, 195, 223, 223, 232, 232, 238, 238, 243, 243, 255, 255, 272, 272, 282, 282, 312, 312, 368, 368, 374, 374, 386, 386, 412, 412, 412, 412, 412, 412, 489, 489, 498, 498, 861, 861, 862, 862, 867, 867, 872, 872, 878, 878, 879, 879, 887, 887, 950, 950], "q = (1, 0, 1/2) ≡ (0, 1, 1/2)": [79, 79, 88, 88, 92, 92, 104, 104, 109, 109, 115, 115, 129, 129, 134, 134, 153, 153, 164, 164, 191, 191, 210, 210, 217, 217, 223, 223, 239, 239, 245, 245, 250, 250, 277, 277, 278, 278, 316, 316, 367, 367, 381, 381, 383, 383, 412, 412, 412, 412, 415, 415, 477, 477, 502, 502, 861, 861, 862, 862, 865, 865, 868, 868, 876, 876, 879, 879, 887, 887, 951, 951], "q = (1/2, 1/2, 1/2)": [88, 88, 95, 95, 102, 102, 103, 103, 121, 121, 132, 132, 148, 148, 150, 150, 159, 159, 180, 180, 180, 180, 192, 192, 206, 206, 212, 212, 226, 226, 227, 227, 267, 267, 267, 267, 291, 291, 307, 307, 377, 377, 384, 384, 389, 389, 393, 393, 409, 409, 418, 418, 488, 488, 496, 496, 861, 861, 864, 864, 867, 867, 867, 867, 873, 873, 877, 877, 911, 911, 940, 940]}, "dispersion_cm-1": {"(ζ, 0, 0)": {"ζ = 0": [0, 0, 0, 58, 97, 101, 102, 112, 118, 121, 125, 125, 125, 126, 128, 150, 156, 156, 159, 164, 169, 178, 178, 185, 203, 204, 220, 229, 237, 240, 240, 245, 247, 254, 270, 270, 277, 294, 312, 314, 360, 372, 375, 380, 400, 409, 411, 415, 421, 422, 423, 427, 457, 479, 480, 483, 855, 862, 863, 867, 868, 868, 871, 875, 884, 886, 887, 892, 898, 908, 920, 937], "ζ = 1/2*": [42, 71, 91, 94, 100, 102, 103, 114, 116, 117, 124, 125, 125, 136, 143, 151, 153, 165, 172, 173, 181, 188, 192, 197, 203, 203, 208, 213, 213, 213, 221, 225, 248, 252, 258, 262, 286, 294, 303, 311, 376, 376, 388, 389, 393, 403, 406, 415, 418, 420, 423, 425, 470, 478, 479, 486, 860, 863, 863, 866, 867, 868, 870, 876, 881, 889, 894, 899, 906, 908, 915, 927], "ζ = 1": [35, 35, 51, 62, 70, 78, 99, 107, 110, 112, 124, 127, 137, 142, 143, 145, 151, 152, 153, 162, 181, 181, 190, 190, 202, 209, 217, 219, 239, 241, 245, 246, 248, 251, 260, 261, 274, 290, 294, 329, 357, 360, 376, 391, 395, 398, 414, 415, 417, 428, 432, 434, 467, 470, 477, 489, 853, 856, 858, 865, 866, 867, 869, 875, 878, 889, 892, 893, 897, 911, 920, 929]}, "(0, ζ, 0)": {"ζ = 0": [0, 0, 0, 58, 97, 101, 102, 112, 119, 121, 125, 125, 125, 126, 127, 150, 156, 156, 159, 164, 169, 178, 185, 194, 194, 203, 229, 237, 238, 240, 240, 245, 247, 252, 254, 270, 278, 291, 312, 314, 356, 360, 375, 380, 409, 411, 415, 420, 421, 422, 423, 427, 457, 479, 480, 483, 855, 856, 863, 867, 868, 868, 871, 875, 884, 886, 887, 892, 898, 908, 918, 932], "ζ = 1/2*": [19, 33, 50, 65, 80, 87, 89, 107, 110, 120, 123, 131, 133, 138, 139, 142, 151, 152, 157, 164, 170, 179, 193, 194, 196, 212, 222, 227, 238, 240, 244, 245, 247, 252, 258, 269, 272, 290, 300, 324, 356, 360, 375, 384, 404, 406, 413, 414, 419, 426, 430, 430, 461, 476, 478, 487, 854, 857, 861, 864, 866, 868, 869, 877, 880, 888, 890, 893, 897, 910, 919, 931], "ζ = 1": [35, 35, 51, 62, 70, 78, 99, 107, 110, 112, 124, 127, 137, 142, 143, 145, 151, 152, 153, 162, 181, 181, 190, 190, 202, 209, 217, 219, 239, 241, 245, 246, 248, 251, 260, 261, 274, 290, 294, 329, 357, 360, 376, 391, 395, 398, 414, 415, 417, 428, 432, 434, 467, 470, 477, 489, 853, 856, 858, 865, 866, 867, 869, 875, 878, 889, 892, 893, 897, 911, 920, 929]}, "(0, 0, ζ)": {"ζ = 0": [0, 0, 0, 58, 97, 101, 102, 112, 118, 121, 125, 125, 125, 126, 127, 150, 156, 156, 164, 165, 169, 178, 178, 185, 194, 203, 204, 229, 237, 240, 240, 245, 252, 254, 270, 270, 291, 312, 314, 331, 356, 360, 372, 377, 380, 409, 411, 415, 421, 422, 423, 428, 479, 480, 483, 501, 855, 856, 862, 863, 867, 868, 868, 875, 876, 884, 886, 887, 892, 908, 920, 956], "ζ = 1/4*": [37, 41, 70, 78, 100, 101, 104, 107, 110, 116, 117, 128, 128, 130, 135, 144, 147, 161, 161, 163, 170, 177, 196, 200, 206, 207, 211, 230, 236, 239, 244, 245, 250, 258, 266, 274, 288, 312, 313, 313, 361, 364, 373, 375, 382, 396, 411, 413, 417, 418, 419, 421, 484, 486, 490, 501, 857, 859, 863, 863, 865, 867, 868, 875, 877, 881, 883, 885, 890, 893, 936, 955], "ζ = 1/2": [72, 72, 77, 77, 94, 94, 106, 106, 113, 113, 114, 114, 129, 129, 151, 151, 158, 158, 160, 160, 180, 180, 195, 195, 223, 223, 232, 232, 238, 238, 243, 243, 255, 255, 272, 272, 282, 282, 312, 312, 368, 368, 374, 374, 386, 386, 412, 412, 412, 412, 412, 412, 489, 489, 498, 498, 861, 861, 862, 862, 867, 867, 872, 872, 878, 878, 879, 879, 887, 887, 950, 950]}}, "density_of_states": {"bin_width_cm-1": 50, "percent_of_modes": [1, 7, 15, 11, 12, 8, 3, 8, 8, 5, 0, 0, 0, 0, 0, 0, 0, 18, 4, 0]}, "mean_frequency_cm-1": 389, "mean_frequency_by_element_cm-1": {"Ca": 207, "Se": 342, "O": 446}, "debye_temperature_of_the_mean_frequency_K": 746, "widest_gap_cm-1": 351, "branch_groups": [{"branches": 40, "range_cm-1": [0, 331], "kinetic_energy_percent": {"O": 53, "Ca": 29, "Se": 18}}, {"branches": 12, "range_cm-1": [356, 434], "kinetic_energy_percent": {"O": 85, "Se": 13}}, {"branches": 4, "range_cm-1": [457, 502], "kinetic_energy_percent": {"O": 77, "Se": 21}}, {"branches": 16, "range_cm-1": [853, 956], "kinetic_energy_percent": {"O": 84, "Se": 15}}], "zero_point_energy_meV_per_atom": 72.3, "vibrational_free_energy_meV_per_atom": {"50 K": 72, "100 K": 70, "200 K": 60, "298 K": 43, "600 K": -46, "1000 K": -218}, "vibrational_entropy_J_per_K_mol_atoms": {"50 K": 1.4, "100 K": 5.6, "200 K": 13.8, "298 K": 20.5, "600 K": 35.0, "1000 K": 46.9}, "isochoric_heat_capacity_J_per_K_mol_atoms": {"50 K": 3.4, "100 K": 8.8, "200 K": 15.1, "298 K": 18.4, "600 K": 22.6, "1000 K": 24.0}, "isochoric_specific_heat_at_298_K_J_per_g_K": 0.602, "mean_on_site_force_constant_N_per_m": {"Ca": 114, "Se": 974, "O": 269}, "rms_displacement_along_one_axis_at_298_K_Å": {"Ca": 0.089, "Se": 0.078, "O": 0.111}, "rms_displacement_along_one_axis_at_0_K_Å": {"Ca": 0.049, "Se": 0.037, "O": 0.064}, "rms_displacement_by_axis_at_298_K_Å": {"Ca": {"a": 0.089, "b": 0.097, "c": 0.081}, "Se": {"a": 0.082, "b": 0.083, "c": 0.069}, "O": {"a": 0.118, "b": 0.117, "c": 0.097}}}, "ground_state": {"method": "r²SCAN", "program": "dft", "energy_above_hull_meV_per_atom": 0, "magnetic_order": "none"}, "notes_on_the_results": {"notes": ["The zone's boundary is listed only where a wave doubles the cell. The softest mode there has 42% of its kinetic energy on Se, 35% on O and 22% on Ca, and moves the atoms mostly along a. O moves furthest."]}, "run_times": {"this_property": ["r²SCAN single point (24 atoms, 48 k-points): 27 s on 4 vCPUs (AMD EPYC).", "r²SCAN single point, 95 runs: from 10 s (24 atoms, 48 k-points) to 59 s (48 atoms, 24 k-points) on 16 vCPUs, summing to 40 min.", "r²SCAN DFPT permittivity and Born charges with their ground state (24 atoms, 36 k-points, further k-points of its own for the field's response): 11 s on 16 vCPUs (AMD EPYC).", "phonopy, phonon spectrum and thermal properties from given force constants (24 atoms): 15 s on 4 vCPUs (Intel Xeon).", "phonopy, phonon density of states from given force constants (24 atoms): 5 s on 4 vCPUs (Intel Xeon).", "phonopy, phonon dispersion from given force constants (24 atoms): 2 s on 4 vCPUs (Intel Xeon).", "Together these used 11 vCPU-hours."]}}